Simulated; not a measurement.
{"formula": "CsAg3Se2", "space_group": "P-3m1", "property": "spin–orbit splittings at the band edges", "method": {"name": "r²SCAN with spin–orbit coupling", "program": "dft", "known_error": "In our tests on 11 semiconductors with no atom heavier than tellurium, r²SCAN's split-off energies were typically 5% under the measured ones (in Carrier and Wei, arXiv:cond-mat/0403409), while its gaps are usually too narrow, and its spin splittings have had only one test against measurement (Sakano et al., arXiv:1205.3005)."}, "notes": ["The bands, and so the gap, were made self-consistent with spin–orbit coupling, with no atom moved.", "The crystal has an inversion, which with time reversal keeps every level twofold, so no band's spins are split.", "Coordinates of k are in the reciprocal axes of the conventional cell.", "The remaining notes are on the crystal's structure and ground state.", "r²SCAN+rVV10 puts Cu's and Ag's filled d levels too high, so such a compound's gap is typically 0.6 to 1.1 eV too narrow, and can close."], "caution": "The crystal's structure or ground state is in some doubt; see the notes after the results.", "structure": {"cell": {"a": 5.94, "c": 6.162}, "sites": [["Cs", "1a", 0, 0, 0], ["Ag", "3f", 0.5, 0, 0.5], ["Se", "2d", "1/3", "2/3", 0.2053]], "relaxed_in": "r²SCAN+rVV10", "starting_structure": "a calculated one from the Open Quantum Materials Database"}, "values": {"r²SCAN_gap_without_the_coupling_eV": 2.11, "r²SCAN_gap_with_the_coupling_eV": 2.02, "valence_top_at": "A", "conduction_bottom_at": "near k = (0, 0, 0.12)", "valence_spin_splitting_meV": 0, "valence_spin_splitting_coefficient_α_eV_Å": 0, "conduction_spin_splitting_meV": 0, "conduction_spin_splitting_coefficient_α_eV_Å": 0}, "ground_state": {"method": "r²SCAN+rVV10", "program": "dft", "energy_above_hull_meV_per_atom": 56, "magnetic_order": "none"}, "notes_on_the_results": {"notes": ["Without the coupling, neither edge is a threefold level that lies clear of the other bands, so no split-off energy is given.", "The remaining notes are on the crystal's structure and ground state.", "The crystal lies 56 meV per atom above another structure of this formula, a measured one (COD 1509996) in space group C2/m."]}, "run_times": {"this_property": ["r²SCAN single point, 2 runs (6 atoms): 7 s (4×4×4 k-mesh) and 11 s (288 k-points) on 4 vCPUs (Intel Xeon).", "r²SCAN single point with band energies, 3 runs (6 atoms, 4×4×4 k-mesh): from 4 s (bands at 6 k-points) to 10 s (bands at 21 k-points) on 4 vCPUs (Intel Xeon), summing to 22 s.", "r²SCAN+SOC single point with band energies (6 atoms, 4×4×4 k-mesh, with a search for the band edges over many further k-points): 10 s on 16 vCPUs (Intel Xeon).", "Together these used 5.3 vCPU-minutes."]}}